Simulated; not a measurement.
{"formula": "ScZrTe3", "space_group": "C2/m", "property": "band gap", "method": {"name": "HSE06, without phonons or spin–orbit coupling, but for the values that name the coupling", "program": "dft", "known_error": "In our tests HSE06 closed several narrow gaps, of up to 0.3 eV, and an optical one of 0.75 eV. A zero can also be false where the real crystal has a lower symmetry."}, "notes": ["The calculation keeps the crystal's symmetry, so it could miss a gap that needs orbitals or charges to order, or atoms to pair."], "structure": {"cell": {"a": 7.049, "b": 12.272, "c": 7.079, "beta": 110.31}, "sites": [["Sc", "4g", 0, 0.1696, 0], ["Zr", "4h", 0, 0.3337, 0.5], ["Te", "4i", 0.2469, 0, 0.2483], ["Te", "8j", 0.249, 0.1594, 0.7496]], "relaxed_in": "r²SCAN+rVV10", "starting_structure": "a calculated one from the Alexandria database"}, "values": {"band_gap_eV": 0.0, "band_gap_with_spin_orbit_eV": 0.0}, "ground_state": {"method": "r²SCAN+rVV10", "program": "dft", "energy_above_hull_meV_per_atom": 76, "band_gap_eV": 0.0, "band_gap_with_spin_orbit_eV": 0.0, "magnetic_order": "none"}, "notes_on_the_results": {"notes": ["When HSE06 is made self-consistent with spin–orbit coupling, there is still no gap."]}, "run_times": {"this_property": ["HSE06 single point with band energies (10 atoms, 4×4×4 k-mesh, bands at 6 k-points): 32 s on 16 vCPUs (AMD EPYC).", "r²SCAN+SOC single point with band energies (10 atoms, 96 k-points, with a search for the band edges over many further k-points): 28 s on 16 vCPUs (AMD EPYC).", "HSE06+SOC single point with band energies (10 atoms, 4×4×4 k-mesh, bands at 5 k-points): 4.5 min on 32 vCPUs (Intel Xeon).", "r²SCAN single point (10 atoms, 36 k-points): 13 s on 4 vCPUs (Intel Xeon).", "r²SCAN single point (10 atoms, 288 k-points): 7 s on 16 vCPUs (AMD EPYC).", "r²SCAN single point with band energies (10 atoms, 180 k-points, bands at 222 k-points): 10 s on 16 vCPUs (AMD EPYC).", "Together these used 2.7 vCPU-hours."]}}